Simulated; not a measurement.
{"formula": "Hf2MoZn", "space_group": "P4/mmm", "property": "Bader charges", "method": {"name": "r²SCAN, with Bader's analysis of the density", "program": "our DFT code", "known_error": "In our tests on over 100 crystals, our DFT code's and VASP's mean charges of an element differed by 0.01 e in the median, and by about 0.3 e at most, in perchlorates, where our DFT code's match a calculation with all the electrons."}, "notes": ["A Bader charge is not an oxidation state: in a salt it's usually smaller, and in an alloy it also counts how the atoms share the space.", "Our own script averages the atoms' charges, and gives any maximum of the density on a bond between two like atoms of a non-metal or metalloid to those atoms.", "Electrons between the atoms, as in an electride, count as an atom's unless the density has a maximum there.", "The values leave out spin–orbit coupling."], "values": {"mean_charges_e": {"Hf": 1.12, "Mo": -1.23, "Zn": -1.01}, "mean_basin_volumes_Å3": {"Hf": 15.7, "Mo": 21.8, "Zn": 19.5}}, "structure": {"cell": {"a": 3.37, "c": 6.402}, "sites": [["Hf", "2g", 0, 0, 0.2405], ["Mo", "1c", 0.5, 0.5, 0], ["Zn", "1d", 0.5, 0.5, 0.5]], "relaxed_in": "r²SCAN", "starting_structure": "a calculated one from the Open Quantum Materials Database"}, "ground_state": {"method": "r²SCAN", "program": "our DFT code", "energy_above_hull_meV_per_atom": 6, "magnetic_order": "none"}, "run_times": {"this_property": ["Our DFT code, r²SCAN single point with Bader charges (4 atoms, 2,744 k-points): 28 s on 4 vCPUs (AMD EPYC)."]}}